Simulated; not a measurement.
{"formula": "CeDyS3", "space_group": "Pnma", "property": "band gap and magnetic moments under pressure", "method": {"name": "r²SCAN, from cells of slightly less and more volume with the shape and atoms relaxed, at 0 K", "program": "our DFT code", "known_error": "In our tests of r²SCAN on nine mostly stiff crystals without moments, the gap's dE/d ln V was on average 1.0 eV from the measured one and its dE/dP 7 meV per GPa, though a soft crystal's error per GPa can be many times that, and those tests say nothing of a magnet's slopes; none of those tests used our PAW files with 4f in the core."}, "notes": ["With 4f held in the core, the band edges are those of the other electrons, and the real crystal may have a 4f level between them.", "The remaining notes are on the crystal's structure and ground state.", "Dy is calculated as trivalent, with its 4f electrons held in the core, so their moment and levels are left out. Its PAW file is pslibrary's, regenerated with an added f projector that was set by agreement with VASP.", "r²SCAN leaves the 4f electron of trivalent Ce at the Fermi level, which can make an insulator a metal. A partly filled 4f shell has several states in r²SCAN, and a calculation can end in one that is up to 0.1 eV per atom above the lowest.", "Beside the open 4f shell of trivalent Ce, Eu or Yb, the gap in r²SCAN usually opens at the 4f levels, and was 4 to 8 times too narrow in our tests on five oxides.", "r²SCAN can choose the wrong magnetic order, or give one to a crystal that really has none."], "caution": "The crystal's structure or ground state is in some doubt; see the notes after the results.", "structure": {"cell": {"a": 7.414, "b": 4.011, "c": 15.393}, "sites": [["Ce", "4c", 0.1425, 0.25, 0.2007], ["Dy", "4c", 0.2688, 0.25, 0.9563], ["S", "4c", 0.0122, 0.25, 0.3959], ["S", "4c", 0.1507, 0.25, 0.784], ["S", "4c", 0.3735, 0.25, 0.5618]], "relaxed_in": "r²SCAN", "starting_structure": "a calculated one from the Materials Project"}, "values": {"gap_slope_with_pressure_meV_per_GPa": -74.2, "gap_slope_with_log_volume_eV": 5.77, "least_direct_gap_slope_with_log_volume_eV": 1.86, "log_moment_slope_with_log_volume": 0.16, "hydrostatic_bulk_modulus_GPa": 77.8}, "ground_state": {"method": "r²SCAN", "program": "our DFT code", "energy_above_hull_meV_per_atom": 3, "band_gap_eV": 0.2, "magnetic_order_without_the_4f_moments_of_Dy": "ferromagnetic", "kind_of_order_is_decided_in_this_method": false}, "notes_on_the_results": {"notes": ["With 1% less and more volume (steps of 0.01 in ln V), and the shape and atoms relaxed, in the same magnetic order, the pressure changes by +0.79 and −0.76 GPa, which is a bulk modulus of 77.8 GPa. Each 1% of volume changes a by 0.37%, b by 0.24% and c by 0.39%.", "The r²SCAN gap changes by −58 meV when squeezed and by +58 meV when stretched, so dE/d ln V is 5.77 eV and dE/dP is −74.2 meV per GPa.", "The least direct gap changes by −17 meV when squeezed and by +21 meV when stretched, so its dE/d ln V is 1.86 eV and its dE/dP is −23.9 meV per GPa.", "The integral of the spin density's size, which is 0.22 μB per atom, changes by −0.18% when squeezed and by +0.15% when stretched, so d ln m/d ln V is 0.16. The net moment doesn't change.", "The remaining notes are on the crystal's structure and ground state.", "The magnetic order is undecided, since the lowest states are too close to rank with confidence.", "The gap depends on the order: in r²SCAN and on the same k-points, another state, with opposed spins and no net moment, has a gap that is 0.06 eV wider.", "A distortion to a lower symmetry shifts atoms by up to 0.03 Å, which is averaged out in the structure that is given."]}, "run_times": {"this_property": ["Our DFT code, r²SCAN relaxation in a fixed cell, 7 runs (40 atoms, 48 k-points, spin-polarised): from 7.3 min (1 step) to 33 min (7 steps) on 16 vCPUs (AMD EPYC), summing to 2.2 h.", "Our DFT code, r²SCAN single point, 3 runs (20 atoms, 96 k-points, spin-polarised): 2.0 to 2.7 min each on 16 vCPUs (AMD EPYC), summing to 7.3 min.", "Our DFT code, r²SCAN single point with band energies, 3 runs (20 atoms, 96 k-points, spin-polarised): from 2.8 min (bands at 122 k-points) to 3.8 min (bands at 123 k-points) on 16 vCPUs (AMD EPYC), summing to 9.9 min.", "Together these used 40 vCPU-hours."]}}